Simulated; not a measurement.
{"formula": "ErCu2Si2", "space_group": "I4/mmm", "property": "orbital make-up of the electronic states", "method": {"name": "r²SCAN, with Löwdin's projections of the states", "program": "our DFT code", "known_error": "In our tests on 61 crystals, our DFT code and VASP agreed within 0.05 eV on a centre and 1 point on a share nine times in ten, but another choice of orbitals often changes a share by 10 to 60% of itself, and typically moves a centre by 0.1 eV, or by 0.3 for an early metal's d and 0.7 for a metal's p."}, "notes": ["Our DFT code projects the states on free atoms' orbitals, made orthogonal by Löwdin's method, and our own script averages over energy, so counts and shares are approximate.", "A shell's centre is the mean energy of the middle 80% of its filled states, over all its element's atoms, and its marks are the means around their 10% and 90% points. Its count includes its share of the bonds, so a formally empty shell has one too.", "Energies are from the Fermi level, and states are counted down to −12 eV, or −17 for Er 5d and Si 3p. A shell may have gaps between its marks, so its centre is a mean and needn't be a level. Weight in a distant band can pull a mark far out, and the centre too.", "Densities of states are of both spins, and are converged to about 5%, except beside narrow peaks and in dips. Those at the Fermi level are averaged over about 0.1 eV, so beside a steep edge they take in its tail.", "The rest of the states lies in shells that aren't named, such as most elements' outer s, or in no orbital, as between the atoms. Most metals' empty p shells aren't projected on, so their neighbours' counts and shares take in part of that weight.", "The d shell of Er is wide enough to take in part of the neighbours' states, so its weight in the filled states and at the Fermi level can be too high.", "The remaining notes are on the crystal's structure and ground state.", "Er is calculated as trivalent, with its 4f electrons held in the core, so their moment and levels are left out. Its PAW file is pslibrary's, regenerated with an added f projector that was set by agreement with VASP."], "values": {"filled_shells": {"Er 5d": {"electrons_per_atom": 2.4, "centre_eV": -3.15, "lower_mark_eV": -8.6, "upper_mark_eV": -0.6}, "Cu 3d": {"electrons_per_atom": 9.7, "centre_eV": -3.97, "lower_mark_eV": -5.1, "upper_mark_eV": -2.6}, "Si 3p": {"electrons_per_atom": 3.2, "centre_eV": -3.81, "lower_mark_eV": -7.1, "upper_mark_eV": -1.1}}, "states_at_the_fermi_level_per_eV_per_atom": 0.22, "mean_states_per_eV_per_atom_in_ranges_from_the_fermi_level": {"−1.5 to 0 eV": 0.35, "−0.3 to 0 eV": 0.25, "0 to 0.3 eV": 0.18, "0 to 1.5 eV": 0.2}, "shares_at_the_fermi_level_percent": {"Si 3p": 39, "Er 5d": 33, "Cu 3d": 14, "the rest": 13}, "states_at_the_fermi_level_per_eV_per_atom_of_its_element": {"Er 5d": 0.36, "Cu 3d": 0.077, "Si 3p": 0.21}}, "structure": {"cell": {"a": 3.927, "c": 9.907}, "sites": [["Er", "2a", 0, 0, 0], ["Cu", "4d", 0, 0.5, 0.25], ["Si", "4e", 0, 0, 0.3825]], "relaxed_in": "r²SCAN", "starting_structure": "a calculated one from the Materials Project"}, "ground_state": {"method": "r²SCAN", "program": "our DFT code", "energy_above_hull_meV_per_atom": 0, "magnetic_order_without_4f_moments": "none"}, "repeats": [{"of": "the analysis of the shells", "report": ["Our own script projected VASP's r²SCAN states of our DFT code's structure on free atoms' orbitals, made orthogonal by Löwdin's method, so counts and shares are approximate.", "Filled states per atom, of the shells that this analysis covers, with their centre, and in brackets their mean energies around the 10% and the 90% mark: Er 5d, 2.5 electrons at −3.28 eV (−8.84 to −0.62); Cu 3d, 9.7 electrons at −3.98 eV (−5.08 to −2.63); Si 3p, 3.2 electrons at −3.82 eV (−7.11 to −1.08).", "Energies are from the Fermi level, and states are counted down to −12 eV, or −17 for Er 5d and Si 3p. A shell may have gaps between its marks, and a little weight in a distant band can pull either one far out. The d shell of Er is wide enough to take in part of its neighbours' states, so its count can be too high."]}, {"of": "the analysis of the Fermi level", "report": ["Our own script projected VASP's r²SCAN states of our DFT code's structure on free atoms' orbitals, made orthogonal by Löwdin's method, so counts and shares are approximate.", "States at the Fermi level, per eV and per atom of each element: Er 5d 0.344, Cu 3d 0.073 and Si 3p 0.203. So the states there are 33% Er 5d, 14% Cu 3d, 39% Si 3p and 13% in other orbitals. The d shell of Er is wide enough to take in part of its neighbours' states, so its share can be too high.", "All the states, of both spins, per eV and atom: 0.206 at the Fermi level. Below it they average 0.248 over 0.3 eV and 0.346 over 1.5 eV, and above it 0.182 and 0.201.", "Within 1.5 eV of the Fermi level, and averaged over about 0.1 eV, that density is highest (0.62) at the lower end of that range. It is lowest (0.15) at +0.45 eV."]}], "notes_on_the_results": {"notes": ["Within 1.5 eV of the Fermi level the density of states, per eV and atom and averaged over about 0.1 eV, is highest (0.62) at the lower end of that range. Within 1.5 eV of the Fermi level it is lowest (0.16) at +0.45 eV."]}, "run_times": {"this_property": ["Our DFT code, r²SCAN single point with density of states (5 atoms, 10×10×10 k-mesh, 18×18×18 k-mesh for the density of states): 28 s on 4 vCPUs (AMD EPYC)."]}}